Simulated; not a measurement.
{"formula": "BaZnF4", "space_group": "Cmc2_1", "property": "point defect", "of": {"defect": "K on Ba's site"}, "method": {"name": "HSE06 supercell at one k-point, with the atoms held where r²SCAN left them after a search in PBEsol, and corrected for its size", "program": "VASP 6.6.1, with our DFT code for the band gap and the permittivities, and pydefect 0.10.1 for the correction", "known_error": "Only two deep acceptors' levels were checked, which were 0.06 and 0.13 eV deeper than measured; it binds localised holes less deeply than our study in r²SCAN, by up to 2 eV in the widest gaps."}, "notes": ["Charges from +1 to −1 were calculated, in a supercell of 48 atoms whose images lie 9.5 Å apart. There, at one mean-value k-point, away from Γ, VASP relaxed ten defect structures with PBEsol, and then, with r²SCAN, the best at each charge that the defect held. A relaxation stops, often at its first step in the second functional, once it is predicted to gain under 4 meV more in the first or 8 meV in the second, and that gain is counted. One that runs out of steps may have up to 50 meV left. The size correction (after Kumagai and Oba) uses a static permittivity of 9.7 to 16.3 by axis.", "Only the nearest neighbours are listed, so longer bonds may be left out.", "The remaining notes are on the crystal's structure and ground state.", "The gap of a halide in r²SCAN is typically 25 to 35% too narrow, by our tests."], "caution": "Some of these results are doubtful; see the notes after them.", "structure": {"cell": {"a": 4.212, "b": 14.497, "c": 5.823}, "sites": [["Ba", "4a", 0, 0.1463, 0], ["Zn", "4a", 0, 0.4122, 0.0375], ["F", "4a", 0, 0.0777, 0.5483], ["F", "4a", 0, 0.3012, 0.2394], ["F", "4a", 0, 0.3312, 0.767], ["F", "4a", 0, 0.4718, 0.3615]], "relaxed_in": "r²SCAN", "starting_structure": "a measured one from the Crystallography Open Database"}, "values": {"host_band_gap_eV": 7.14, "stable_charges": [0, -1], "further_charges_may_be_stable": true, "transition_levels": [{"charges": "0/-1", "above_valence_band_eV": null, "below_conduction_band_eV": null}]}, "ground_state": {"method": "r²SCAN", "program": "our DFT code", "energy_above_hull_meV_per_atom": 2, "magnetic_order": "none"}, "notes_on_the_results": {"notes": ["VASP then ran HSE06 on two of the defect's structures and on the perfect cell, with the atoms held. Those are the states that were stable in r²SCAN or might become so, and the hybrid hasn't tested any other charge. The valence-band top is the perfect cell's highest level, moved by r²SCAN's step from its k-point to the true top, and the gap of 7.1 eV is HSE06's by our DFT code.", "As the Fermi level rises through the gap, the defect's charge goes from 0 to −1. (0/−1) isn't settled: at a charge of 0, the study in r²SCAN, with self-interaction taken out, traps its hole, and the hybrid binds it less than that study does, and by under 0.6 eV if at all, on a structure from that study. It isn't known whether the defect can turn positive.", "Counting from the valence-band top, the study from r²SCAN's energies, in the same gap, has (0/−1) at 1.86 eV. That study's energy at a charge of 0 isn't plain r²SCAN's, whose self-interaction tends to spread a carrier. The trapped hole's energy is taken from its orbital, as calculated in the same structure without that carrier.", "At a charge of −1, it has 9 F at 2.64 to 3.09 Å, where Ba had 9 F at 2.64 to 3.00 Å.", "With self-interaction taken out, the study in r²SCAN traps a hole 1.86 eV from the valence-band top, at a charge of 0. Methods can differ by half an eV or more on such a carrier, even on one structure.", "These further numbers aren't settled. A state at a charge of 0 isn't counted, since a carrier is bound less than in r²SCAN with its self-interaction taken out. If it is counted, then by HSE06's own states, at 0 and −1, (0/−1) lies 0.39 eV above the valence-band top.", "No starting structure put a second hole into the first one's distortion, so a state with two may lie lower than any here, which would deepen its level or add one.", "HSE06 often makes so wide a gap too narrow, by a few tenths of an eV or, in the widest, by over 2 eV, so levels may lie further from one edge or both than is given, and one just inside the true gap may be missed."]}, "run_times": {"this_property": ["Our DFT code, r²SCAN single point (12 atoms, 48 k-points): 11 s on 4 vCPUs (AMD EPYC).", "Our DFT code, HSE06 single point with band energies (12 atoms, 36 k-points, bands at 3 k-points): 51 s on 16 vCPUs (AMD EPYC).", "Our DFT code, r²SCAN single point with band energies (12 atoms, 135 k-points, bands at 4 k-points): 13 s on 4 vCPUs (AMD EPYC).", "Our DFT code, r²SCAN DFPT Γ-point phonons, permittivity and Born charges with their ground state (12 atoms, 48 k-points, further k-points of its own for the field's response): 24 s on 16 vCPUs (AMD EPYC).", "pydefect, finite-size charge corrections, 21 runs: 2 to 3 s each on 4 vCPUs (AMD EPYC), summing to 44 s.", "Its runs, timed or not, include those on the perfect crystal, and the semilocal search for the defect's structures."]}}